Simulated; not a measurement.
{"material": "amorphous SiO₂/largely crystalline HfO₂ with an oxide layer of 75% Sr and 25% Nb", "family": "dipole layers between amorphous silica and largely crystalline hafnia", "design": {"dopant": "Nb", "codopant": "Sr", "share": 75}, "added_cations_1e14_per_cm2": {"Nb": 1.81, "Sr": 5.44}, "method": "Learned potentials made this structure. NEP89 quenched the two films, and PET-MAD relaxed them, and then, with every mass set to 25 u, melted the middle of the stack at 5000 K, held it at 3200 K for 4.5 ps, cooled it to 1400 K in 9 ps and then to 100 K, and relaxed it. r²SCAN at 500 eV (PAW, Γ point, dipole correction) then relaxed it for up to 12 steps, towards 0.12 eV/Å. Atoms tagged 0 stayed where the potentials put them, and those tagged 2 moved as one body. The undoped stacks' and crystalline oxides' values were calculated beforehand in the DFT code, with the same PAW files. A threshold shift is the vacuum step of a blank, which is the same stack with a layer of HfO₂, less this stack's.", "check_against_measurements": "This method missed its check: for six elements, differences between mean shifts were 0.32 V off, where 0.25 was allowed and predicting no change gives 0.44. That supports a large change's direction, and not its size. The other quantities are unchecked. No measured shift was compared for Nb. Measured with Sr alone, in other stacks: the most negative of five caps of unknown dose (Kirsch et al., Applied Physics Letters, 2008), whose shifts were 0.25 to 0.6 V in size (Sivasubramani et al., VLSI Symposium 2007).", "limits": "There is no silicon channel, gate metal or fixed charge, and the layer was put at the interface by hand. The potentials have no explicit long-range electrostatics. PET-MAD's energies favour large dipoles more than r²SCAN's do, so it probably exaggerates differences between layers. The slab's free faces can set its gap. The melt's height is fixed by an assumed volume for each oxide, which the added thickness mostly repeats.", "note": "This is one small glass. Its step scatters from glass to glass by 0.6 to 1.2 V, depending on the layer, so only the mean of many is a prediction. A state's shares are as the DFT code divides it among the atoms, and another division would give other shares.", "zero_of_the_shifts": "The blank only adds HfO₂ to HfO₂, which should shift nothing, yet its vacuum step lies 0.26 ± 0.05 V from that of the stack with no layer, for an unknown cause. So the zero of these shifts is unsure by about that much, and those from the blank were mostly more negative than the measured ones.", "threshold_shift_of_all_cells_V": {"mean": -0.974, "standard_error": 0.083, "cells": 128, "mean_from_the_stack_with_no_layer": -0.709}, "r2SCAN": {"vacuum_step_hafnia_less_silica_eV": 0.016, "slab_gap_eV": 3.127, "highest_filled_state_shares": {"O": 0.94, "Si": 0.0, "Hf": 0.05, "Sr": 0.0, "Nb": 0.0}, "lowest_empty_state_shares": {"O": 0.32, "Si": 0.01, "Hf": 0.03, "Sr": 0.02, "Nb": 0.62}, "threshold_shift_V": -0.75, "largest_force_left_eV_per_angstrom": 0.086, "dopants": {"Nb": {"effective_coordination_number": 5.27, "oxygen_bond_angstrom": 1.965, "share_of_its_oxygens_on_Si": 0.36, "share_of_its_oxygens_on_Hf": 0.45}, "Sr": {"effective_coordination_number": 5.53, "oxygen_bond_angstrom": 2.515, "share_of_its_oxygens_on_Si": 0.54, "share_of_its_oxygens_on_Hf": 0.5}}, "Si_O_Si_bridges": 41, "oxygens_on_one_Si": 14, "O_O_bonds": 0}, "structure_from_the_learned_potentials": {"cell_angstrom": [10.5, 10.5, 29.0], "elements": "O O Si O O O O O O O Si O O O Si Si O O Si Si O O Si Si O O Si O Si Si O Si Si Si Si Si O Si Si O Si O Si O O O O O Si O O O O O O Si O O O O O O O Si O O Si O O O O O O Hf Hf Hf O O O Hf O O O O O Hf O O O Hf Hf Hf O O O Hf O O O O O Hf O O O O O O O Hf O O O O Hf O Hf O O Hf Hf O O O Hf O O O O O Hf O Hf Hf Hf Hf O Hf O O O Hf O Hf O O O O Sr Sr O O O Sr O Sr Sr O Nb Sr O O Nb", "tags": "1010001011010010111101101000001110001111111110101111000010000010000101112211222121112211111212222121121221212212111112122111222222211112111222211111111111111111111", "positions_angstrom": [[8.446, 8.998, 9.954], [10.096, 2.97, 6.061], [1.208, 9.687, 11.236], [10.276, 7.886, 8.185], [8.275, 9.634, 7.541], [0.673, 5.413, 7.303], [9.74, 5.089, 10.82], [6.567, 9.819, 5.396], [1.263, 6.421, 9.748], [1.043, 0.56, 12.051], [7.968, 6.648, 6.41], [8.463, 7.123, 16.491], [10.433, 0.871, 7.606], [6.603, 4.826, 8.402], [6.473, 7.179, 12.068], [10.237, 1.318, 6.051], [1.368, 3.082, 12.821], [9.843, 1.848, 13.698], [8.299, 1.61, 17.223], [2.348, 5.6, 10.626], [8.426, 7.992, 5.554], [6.068, 1.813, 12.029], [5.133, 6.287, 14.86], [3.906, 7.888, 7.96], [3.685, 6.535, 10.713], [9.047, 0.356, 5.427], [1.273, 0.52, 8.437], [5.052, 3.951, 6.581], [8.095, 9.594, 5.928], [8.754, 8.41, 8.493], [9.289, 5.156, 15.132], [3.91, 8.126, 10.857], [3.088, 2.676, 9.654], [2.573, 0.771, 5.897], [4.541, 2.48, 7.032], [5.128, 10.182, 6.062], [2.625, 8.911, 11.521], [0.259, 1.984, 12.386], [8.81, 9.052, 11.577], [8.009, 7.783, 12.224], [6.561, 4.649, 10.049], [5.374, 8.297, 11.564], [4.833, 2.773, 11.78], [2.642, 4.215, 9.842], [1.904, 5.475, 12.159], [2.347, 10.496, 7.333], [4.836, 7.448, 15.937], [4.578, 6.407, 7.812], [9.401, 3.744, 10.122], [9.951, 2.395, 10.948], [6.698, 6.018, 10.934], [7.744, 3.519, 10.241], [7.896, 7.128, 7.979], [5.435, 1.147, 6.743], [3.135, 2.264, 6.236], [9.962, 4.317, 7.024], [8.292, 10.438, 12.1], [4.354, 2.448, 8.638], [2.32, 7.533, 7.722], [6.473, 6.124, 6.053], [8.878, 5.3, 6.3], [1.109, 0.936, 5.216], [4.096, 8.686, 9.353], [0.96, 6.769, 8.197], [9.624, 3.639, 8.47], [4.681, 8.892, 6.947], [5.628, 5.337, 7.204], [1.803, 1.901, 9.078], [3.78, 10.468, 5.138], [10.428, 8.717, 11.677], [3.601, 1.992, 11.016], [1.046, 9.963, 9.634], [5.736, 5.491, 21.852], [6.99, 1.989, 23.433], [7.754, 5.075, 16.434], [5.889, 2.404, 19.612], [8.459, 5.493, 22.038], [5.736, 1.989, 21.851], [5.698, 0.24, 23.808], [3.398, 7.241, 17.694], [5.697, 7.246, 23.808], [9.752, 0.244, 20.236], [6.086, 5.116, 15.44], [2.638, 0.253, 16.607], [0.444, 3.741, 23.8], [9.575, 7.241, 22.326], [1.682, 0.581, 19.551], [10.112, 7.243, 20.116], [3.642, 5.38, 17.055], [3.431, 4.134, 18.518], [3.844, 1.679, 16.014], [6.992, 8.988, 23.433], [7.296, 7.257, 20.16], [3.211, 1.992, 22.048], [5.739, 8.986, 21.85], [9.573, 3.741, 22.325], [0.444, 0.24, 23.8], [9.886, 3.769, 20.218], [8.46, 8.99, 22.04], [4.288, 3.706, 20.311], [4.188, 3.474, 13.066], [4.323, 7.244, 22.338], [10.103, 8.881, 18.053], [8.14, 7.239, 23.856], [2.885, 3.741, 23.86], [10.312, 7.925, 14.716], [5.697, 3.743, 23.808], [1.501, 3.44, 18.784], [8.138, 3.741, 23.852], [1.735, 8.99, 23.433], [7.175, 1.479, 18.373], [0.443, 7.241, 23.8], [2.352, 8.703, 18.956], [8.12, 3.037, 16.392], [6.34, 5.402, 19.808], [6.061, 6.826, 13.573], [0.199, 2.007, 19.627], [0.486, 5.485, 21.844], [10.324, 5.817, 17.794], [1.737, 5.489, 23.432], [6.992, 5.491, 23.433], [4.782, 7.035, 19.713], [4.788, 0.212, 20.076], [5.595, 4.106, 18.34], [9.574, 0.242, 22.327], [3.208, 8.994, 22.047], [2.884, 0.242, 23.862], [3.209, 5.493, 22.046], [0.483, 1.989, 21.846], [8.14, 0.24, 23.855], [4.324, 0.242, 22.339], [9.863, 1.732, 17.78], [8.63, 7.472, 18.522], [0.562, 9.205, 19.728], [5.891, 8.743, 19.69], [4.325, 3.744, 22.336], [2.433, 5.87, 19.214], [3.337, 10.498, 18.586], [7.097, 3.676, 20.405], [0.485, 8.986, 21.845], [8.456, 1.99, 22.039], [1.737, 1.991, 23.432], [2.883, 7.241, 23.861], [0.568, 5.344, 19.592], [8.354, 0.437, 16.101], [1.715, 7.454, 16.585], [2.634, 3.07, 15.25], [1.195, 5.314, 14.813], [7.443, 1.547, 14.008], [0.204, 9.958, 16.016], [3.766, 5.771, 14.188], [7.322, 8.998, 18.366], [5.4, 0.881, 15.272], [0.116, 3.177, 15.68], [4.664, 9.044, 17.986], [10.113, 6.212, 12.796], [7.325, 1.028, 10.205], [4.061, 2.014, 18.006], [2.574, 4.376, 13.751], [6.452, 9.271, 16.174], [7.767, 5.565, 18.38], [5.263, 3.932, 10.676], [0.123, 6.604, 15.935]]}, "structure_after_r2SCAN": {"cell_angstrom": [10.5, 10.5, 29.0], "elements": "O O Si O O O O O O O Si O O O Si Si O O Si Si O O Si Si O O Si O Si Si O Si Si Si Si Si O Si Si O Si O Si O O O O O Si O O O O O O Si O O O O O O O Si O O Si O O O O O O Hf Hf Hf O O O Hf O O O O O Hf O O O Hf Hf Hf O O O Hf O O O O O Hf O O O O O O O Hf O O O O Hf O Hf O O Hf Hf O O O Hf O O O O O Hf O Hf Hf Hf Hf O Hf O O O Hf O Hf O O O O Sr Sr O O O Sr O Sr Sr O Nb Sr O O Nb", "tags": "1010001011010010111101101000001110001111111110101111000010000010000101112211222121112211111212222121121221212212111112122111222222211112111222211111111111111111111", "positions_angstrom": [[8.462, 8.971, 9.956], [10.096, 2.97, 6.061], [1.235, 9.613, 11.2], [10.276, 7.886, 8.185], [8.275, 9.634, 7.541], [0.673, 5.413, 7.303], [9.758, 5.046, 10.764], [6.567, 9.819, 5.396], [1.275, 6.402, 9.738], [1.046, 0.473, 12.017], [7.968, 6.648, 6.41], [8.47, 6.774, 16.309], [10.433, 0.871, 7.606], [6.603, 4.826, 8.402], [6.519, 7.106, 12.041], [10.237, 1.318, 6.051], [1.458, 3.006, 12.534], [9.945, 1.828, 13.678], [8.289, 1.236, 16.993], [2.361, 5.567, 10.613], [8.426, 7.992, 5.554], [6.142, 1.664, 11.882], [5.229, 5.909, 14.693], [3.906, 7.888, 7.96], [3.704, 6.497, 10.663], [9.047, 0.356, 5.427], [1.273, 0.52, 8.437], [5.052, 3.951, 6.581], [8.095, 9.594, 5.928], [8.754, 8.41, 8.493], [9.378, 4.892, 14.921], [3.946, 8.076, 10.855], [3.093, 2.651, 9.659], [2.573, 0.771, 5.897], [4.541, 2.48, 7.032], [5.128, 10.182, 6.062], [2.66, 8.868, 11.498], [0.294, 1.916, 12.33], [8.873, 8.975, 11.572], [8.046, 7.723, 12.199], [6.557, 4.597, 10.044], [5.396, 8.222, 11.593], [4.892, 2.627, 11.75], [2.67, 4.195, 9.811], [1.938, 5.407, 12.135], [2.347, 10.496, 7.333], [4.998, 6.932, 15.912], [4.578, 6.407, 7.812], [9.4, 3.696, 10.11], [9.911, 2.313, 10.909], [6.726, 5.985, 10.879], [7.749, 3.481, 10.214], [7.896, 7.128, 7.979], [5.435, 1.147, 6.743], [3.135, 2.264, 6.236], [9.962, 4.317, 7.024], [8.416, 10.376, 12.097], [4.354, 2.448, 8.638], [2.32, 7.533, 7.722], [6.473, 6.124, 6.053], [8.878, 5.3, 6.3], [1.109, 0.936, 5.216], [4.143, 8.661, 9.356], [0.96, 6.769, 8.197], [9.624, 3.639, 8.47], [4.681, 8.892, 6.947], [5.628, 5.337, 7.204], [1.795, 1.898, 9.075], [3.78, 10.468, 5.138], [10.479, 8.613, 11.619], [3.631, 1.911, 10.974], [1.058, 9.93, 9.603], [5.728, 4.981, 21.597], [6.983, 1.479, 23.178], [7.835, 4.753, 16.17], [5.859, 1.923, 19.388], [8.451, 4.983, 21.784], [5.729, 1.48, 21.596], [5.691, -0.27, 23.553], [3.52, 6.755, 17.539], [5.689, 6.736, 23.553], [9.782, -0.282, 19.969], [6.195, 4.674, 15.095], [2.657, -0.154, 16.319], [0.436, 3.232, 23.545], [9.568, 6.731, 22.072], [1.688, 0.088, 19.241], [10.121, 6.743, 19.854], [3.621, 4.895, 16.81], [3.411, 3.651, 18.279], [3.836, 1.291, 15.725], [6.985, 8.478, 23.178], [7.288, 6.825, 19.944], [3.204, 1.482, 21.793], [5.732, 8.476, 21.595], [9.566, 3.231, 22.07], [0.437, -0.269, 23.546], [9.902, 3.262, 19.964], [8.453, 8.48, 21.785], [4.216, 3.116, 20.064], [4.284, 3.185, 13.115], [4.315, 6.734, 22.083], [10.207, 8.328, 17.76], [8.133, 6.729, 23.602], [2.878, 3.231, 23.605], [10.379, 7.702, 14.629], [5.69, 3.234, 23.554], [1.461, 2.936, 18.442], [8.13, 3.231, 23.597], [1.728, 8.48, 23.178], [7.146, 1.054, 18.102], [0.436, 6.731, 23.546], [2.446, 8.236, 18.776], [8.182, 2.709, 16.237], [6.401, 4.927, 19.571], [6.165, 6.684, 13.54], [0.214, 1.491, 19.402], [0.479, 4.975, 21.589], [10.356, 5.273, 17.53], [1.729, 4.979, 23.177], [6.985, 4.981, 23.178], [4.813, 6.553, 19.372], [4.791, -0.249, 19.825], [5.567, 3.692, 18.161], [9.566, -0.268, 22.072], [3.201, 8.484, 21.793], [2.877, -0.268, 23.608], [3.202, 4.983, 21.791], [0.476, 1.479, 21.591], [8.132, -0.27, 23.6], [4.317, -0.268, 22.084], [9.848, 1.245, 17.562], [8.612, 7.07, 18.329], [0.63, 8.698, 19.476], [5.893, 8.304, 19.443], [4.318, 3.234, 22.081], [2.438, 5.347, 19.028], [3.372, 10.059, 18.291], [7.096, 3.179, 20.165], [0.478, 8.476, 21.591], [8.449, 1.48, 21.784], [1.73, 1.481, 23.177], [2.876, 6.731, 23.606], [0.563, 4.844, 19.36], [8.316, 0.102, 15.834], [1.829, 7.056, 16.454], [2.566, 2.716, 15.052], [1.288, 5.061, 14.742], [7.487, 1.448, 13.911], [0.185, 9.762, 15.839], [3.848, 5.568, 13.961], [7.354, 8.619, 18.17], [5.413, 0.524, 15.02], [0.235, 3.021, 15.859], [4.707, 8.64, 17.731], [10.152, 6.042, 12.767], [7.53, 0.981, 10.168], [4.098, 1.558, 17.717], [2.605, 4.142, 13.678], [6.487, 8.907, 15.926], [7.808, 5.148, 18.145], [5.285, 3.883, 10.723], [0.189, 6.378, 15.857]]}, "run_times": ["melt and quench of 2 cells with the learned potential PET-MAD, 64 runs (163 atoms): 3,030 to 8,620 s each on 4 vCPUs (AMD EPYC, Intel Xeon).", "r²SCAN relaxation, 128 runs (163 atoms): 146 to 1,236 s each on 16 vCPUs (AMD EPYC, Intel Xeon).", "HSE06 single point, 4 runs (163 atoms): 432 to 804 s each on 16 vCPUs (AMD EPYC)."]}